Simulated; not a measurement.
{"formula": "Sc2Rh6P", "space_group": "Fm-3m", "property": "optical response and colour of a metal", "method": {"name": "r²SCAN", "program": "dft", "known_error": "In our tests on 21 metals, its reflectance near 633 nm missed the measured one by 4 percentage points in the median, but by 19 to 28 in copper, TiN and AuAl₂, and in an earlier test by 38 in VN."}, "notes": ["The spectrum is that of independent particles, without local fields or spin–orbit coupling. The free electrons' damping isn't calculated, but taken as 0.1 eV. The transitions between bands are smeared by 0.1 eV, and their lifetimes, which would smooth peaks and dips, are left out.", "A reflectance is a flat surface's at normal incidence, and the colour is that of its mirror reflection in daylight. They and ε are means over polarisations. The film is free-standing and has that mean ε, and the sunlight is AM1.5G. The sphere is far smaller than the wavelength, and a value for a range is a mean over photon energy. The dip is the lowest clear local minimum from 390 to 750 nm, and its place is only rough.", "The lowest plasmon is taken as the first energy at which ε₁ rises through zero with an ε₂ under 2, or under 5 if that zero is sharp. The strongest peak of energy loss can lie far higher. Over 8 eV ε₁ often grazes zero, so the plasmon can be many eV wide, and another zero could have counted. Its energy hasn't been tested against measurement."], "structure": {"cell": {"a": 8.179}, "sites": [["Sc", "8c", 0.25, 0.25, 0.25], ["Rh", "24e", 0.267, 0, 0], ["P", "4a", 0, 0, 0]], "relaxed_in": "r²SCAN", "starting_structure": "a calculated one from the Alexandria database"}, "values": {"unscreened_plasma_energy_of_free_electrons_eV": 4.3, "lowest_plasmon_eV": 10.48, "interband_onset_eV": null, "reflectance_percent": {"450 nm": 50, "550 nm": 61, "633 nm": 60, "650 nm": 60}, "permittivity_at_633_nm": {"ε1": 1.5, "ε2": 32}, "dip_in_reflectance": {"wavelength_nm": 460, "reflectance_percent": 50}, "interband_ε2": {"0.5 eV": 58, "0.75 eV": 30, "1 eV": 16, "1.25 eV": 17, "1.5 eV": 26, "2 eV": 30, "3 eV": 18, "5 eV": 7.7}, "colour_CIELAB": {"L*": 82, "a*": -2, "b*": 8, "C*": 8}, "sunlight_absorbed_by_an_opaque_piece_percent": 42, "daylight_through_a_10_nm_film_percent": 17, "absorption_of_a_small_sphere_in_water_um2_per_um3": {"400 to 700 nm": 12, "700 to 1350 nm": 4.7}, "mean_interband_ε2_from_800_to_2500_nm": 25}, "ground_state": {"method": "r²SCAN", "program": "dft", "energy_above_hull_meV_per_atom": 0, "magnetic_order": "none"}, "notes_on_the_results": {"notes": ["The mean ε₁ first rises through zero at 1.08 eV, but with an ε₂ of 16 that is too damped to count as a plasmon. The lowest zero that is sharp, or has little loss, is the plasmon at 10.48 eV.", "Up to 8 eV, the mean ε₂ of the transitions between bands has local peaks of 35 at 1.8 eV and 22 at 3.4 eV. It is already over 1 at 0.3 eV, the lowest energy that is looked at, so no onset is given. A clear window, in which it stays under 1 just above the plasmon, is looked for only where the plasmon lies under 5 eV.", "Between 0.5 and 5 eV, a small sphere of it in water absorbs with its most prominent peak at 3.16 eV, where its cross-section for each volume is 22 μm² per μm³ and ε is −0.57 + 15i. By 5 eV that cross-section has risen further, to 67. The sphere's plasmon needs ε₁ near −3.5 and a small ε₂."]}, "run_times": {"this_property": ["r²SCAN single point with independent-particle optics (9 atoms, 432 k-points, 148 bands, k·p interpolation between the k-points): 51 s on 4 vCPUs (AMD EPYC)."]}}